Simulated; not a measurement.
{"formula": "AgIn5", "space_group": "P4/mmm", "property": "electric field gradients and quadrupole couplings", "method": {"name": "r²SCAN", "program": "dft", "known_error": "In our tests on 74 crystals, 83 quadrupole couplings of various elements lay typically 10% from the measured ones, and within 25% four times in five, though small ones can be far off."}, "notes": ["The gradients are for atoms at rest. Vzz is the tensor's principal value of largest size. A coupling is the size of eQVzz/h, for the isotope's tabulated quadrupole moment Q (Stone, IAEA, INDC(NDS)-0833, 2021). A site's number counts its element's sites in the structure's order.", "Spin–orbit coupling is left out, which can move the gradients at and beside In. In our tests it moved some heavy elements' by next to nothing, and Bi's in Bi₂Se₃ by over half."], "caution": "Some of these results are doubtful; see the notes after them.", "values": {"sites": {"Ag": {"Vzz_1e21_V_per_m2": null}, "In1": {"Vzz_1e21_V_per_m2": 1.18, "asymmetry": 0.0, "Vzz_axis": "along c", "isotope": "115In", "quadrupole_coupling_size_MHz": 21.9, "highest_NQR_line_MHz": 3.66}, "In2": {"Vzz_1e21_V_per_m2": 1.26, "asymmetry": 0.0, "Vzz_axis": "along c", "isotope": "115In", "quadrupole_coupling_size_MHz": 23.5, "highest_NQR_line_MHz": 3.92}, "In3": {"Vzz_1e21_V_per_m2": 0.58, "asymmetry": 0.0, "Vzz_axis": "along c", "isotope": "115In", "quadrupole_coupling_size_MHz": 10.8, "highest_NQR_line_MHz": 1.79}}}, "structure": {"cell": {"a": 3.277, "c": 13.568}, "sites": [["Ag", "1a", 0, 0, 0], ["In", "1d", 0.5, 0.5, 0.5], ["In", "2g", 0, 0, 0.3215], ["In", "2h", 0.5, 0.5, 0.142]], "relaxed_in": "r²SCAN", "starting_structure": "a calculated one from the Alexandria database"}, "ground_state": {"method": "r²SCAN", "program": "dft", "energy_above_hull_meV_per_atom": 37, "magnetic_order": "none"}, "notes_on_the_results": {"notes": ["In 10²¹ V/m², Vzz comes out as −0.08 (asymmetry 0.00) at Ag. That isn't given as a value, since it changes much with the k-points.", "At In1, a coarser mesh of k-points changes the gradient by 20%.", "At In2, a coarser mesh of k-points changes the gradient by 10%.", "At In3, a coarser mesh of k-points changes the gradient by 22%.", "By Löwdin's projections, In1's p orbital along the axis of Vzz holds 0.56 electrons, and the two across it 0.58 each on average; In2's p orbital along the axis of Vzz holds 0.54 electrons, and the two across it 0.57 each on average; In3's p orbital along the axis of Vzz holds 0.66 electrons, and the two across it 0.66 each on average. These counts move charge from anions to cations, so they compare only between sites with like neighbours, and to about 0.03 electron. In our tests an imbalance of under 0.2 electron followed the gradient poorly."]}, "run_times": {"this_property": ["r²SCAN single point with electric field gradients (6 atoms, 2,592 k-points): 8 s on 16 vCPUs (AMD EPYC).", "r²SCAN single point with electric field gradients (6 atoms, 1,350 k-points): 18 s on 4 vCPUs (AMD EPYC).", "r²SCAN single point (6 atoms, 676 k-points): 17 s on 4 vCPUs (AMD EPYC).", "Together these used 4.5 vCPU-minutes."]}}